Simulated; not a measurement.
{"formula": "Ba2CuAu3", "space_group": "Fmmm", "property": "electric field gradients and quadrupole couplings", "method": {"name": "r²SCAN", "program": "our DFT code", "known_error": "These runs use's own PAW data, which differ from the ground state's."}, "notes": ["The gradients are for atoms at rest. Vzz is the tensor's principal value of largest size. A coupling is the size of eQVzz/h, for the isotope's tabulated quadrupole moment Q (Stone, IAEA, INDC(NDS)-0833, 2021). A site's number counts its element's sites in the structure's order.", "Spin–orbit coupling is left out, which can move the gradients at and beside Au. In our tests it moved some heavy elements' by next to nothing, and Bi's in Bi₂Se₃ by over half."], "caution": "Some of these results are doubtful; see the notes after them.", "values": {"sites": {"Ba1": {"Vzz_1e21_V_per_m2": -3.12, "asymmetry": 0.31, "isotope": "137Ba", "quadrupole_coupling_size_MHz": 17.8, "highest_NQR_line_MHz": 9.06}, "Ba2": {"Vzz_1e21_V_per_m2": -1.94, "asymmetry": 0.43, "isotope": "137Ba", "quadrupole_coupling_size_MHz": 11.1, "highest_NQR_line_MHz": 5.71}, "Cu": {"Vzz_1e21_V_per_m2": 5.81, "asymmetry": 0.04, "isotope": "63Cu", "quadrupole_coupling_size_MHz": 30.9, "highest_NQR_line_MHz": 15.5}, "Au1": {"Vzz_1e21_V_per_m2": 24.5, "asymmetry": 0.23, "Vzz_axis": "along a", "isotope": "197Au", "quadrupole_coupling_size_MHz": 324, "highest_NQR_line_MHz": 164}, "Au2": {"Vzz_1e21_V_per_m2": 25.3, "asymmetry": 0.2, "Vzz_axis": "along a", "isotope": "197Au", "quadrupole_coupling_size_MHz": 335, "highest_NQR_line_MHz": 169}}}, "structure": {"cell": {"a": 8.605, "b": 9.407, "c": 16.31}, "sites": [["Ba", "8f", 0.25, 0.25, 0.25], ["Ba", "8g", 0.2456, 0, 0], ["Cu", "8i", 0, 0, 0.3333], ["Au", "8i", 0, 0, 0.1747], ["Au", "16m", 0, 0.2364, 0.413]], "relaxed_in": "r²SCAN", "starting_structure": "a calculated one from the Alexandria database"}, "ground_state": {"method": "r²SCAN", "program": "our DFT code", "energy_above_hull_meV_per_atom": 16, "magnetic_order": "none"}, "repeats": [{"of": "a calculation of field gradients", "report": ["Electric field gradients at Au, by VASP in r²SCAN, for the crystal at rest. Vzz is the tensor's principal value of largest size, in 10²¹ V/m², and η its asymmetry. C_Q is the size of eQVzz/h, for ¹⁹⁷Au, which has spin 3/2 and Q = +547 mb. Every atom is held where it was in our DFT code's calculation of the field gradients.", "Au1: Vzz = +25.3 along a and η = 0.28, so ¹⁹⁷Au has C_Q = 334 MHz and its NQR line at 169 MHz.", "Au2: Vzz = +26.2 along a and η = 0.25, so ¹⁹⁷Au has C_Q = 346 MHz and its NQR line at 175 MHz.", "Of these sites Au2 counts, since its gradient is the largest.", "Vzz at other sites: Ba1 −3.00, Ba2 −1.84, Cu +5.77.", "Spin–orbit coupling is left out, which can move the gradients at and beside Au.", "The number of sites follows from the structure, which the repeat holds, so it isn't checked.", "In our repeats of about 150 crystals, VASP's gradients of over 10²¹ V/m² at Os to Hg differed in size from those of our DFT code by a median 19%, and were the larger four times in five."]}], "notes_on_the_results": {"notes": ["By Löwdin's projections in our DFT code, Au1's d orbitals hold 9.74 electrons, and dxy + dx²−y² − (dxz + dyz)/2 − dz² is −0.01, with z along the axis of Vzz; Au2's d orbitals hold 9.74 electrons, and dxy + dx²−y² − (dxz + dyz)/2 − dz² is −0.01, with z along the axis of Vzz. These counts move charge from anions to cations, so they compare only between sites with like neighbours, and to about 0.03 electron. A positive imbalance makes Vzz more positive, but uneven p orbitals, which aren't counted, often outweigh it.", "The gradient at Au1 and Au2 is less sure than the known error says. Those of linear gold(I) were 11 to 38% too small, and those of square-planar gold(III) up to 1.9 mm/s off, most of all where the measured one is near zero.", "At Ba1, Ba2 and Cu, a coarser mesh of k-points may change the gradient by up to a quarter, or by 0.04 × 10²¹ V/m² where it is small."]}, "run_times": {"this_property": ["Our DFT code, r²SCAN single point with electric field gradients (12 atoms, 600 k-points): 96 s on 4 vCPUs (Intel Xeon).", "Our DFT code, r²SCAN single point with electric field gradients on a coarser k-mesh as a check (12 atoms, 252 k-points): 28 s on 4 vCPUs (Intel Xeon).", "Our DFT code, r²SCAN single point (12 atoms, 252 k-points): 77 s on 4 vCPUs (AMD EPYC).", "Together these used 13 vCPU-minutes."]}}